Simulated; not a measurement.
{"formula": "GdY2Pd3In3", "space_group": "Amm2", "property": "relaxed structure and formation energy", "method": {"name": "r²SCAN", "program": "dft", "known_error": "On alloys and other crystals with few anions or none in our tests, it missed measured formation enthalpies by 0.05 eV per atom and volumes by 1.5% on average. Its competing phases and elements may have used any of our builds. Put on one zero, their energies agreed within 0.13 meV per atom in nine of ten, but about one magnetic run in fifty ended in another state."}, "notes": ["A learned potential took the relaxation's first steps, and DFT finished it. No distortion of lower symmetry was looked for, except any that an order of spins or orbitals brings, so the crystal may be unstable against one.", "The hull is built from a list of measured and predicted phases of these elements, in the same method. Most of those were relaxed by a learned potential and then loosely by DFT, which in a few left the potential's cell as it was.", "In our tests the cohesive energies of 22 transition metals missed by 0.4 eV per atom on average, and a compound carries its elements' errors in proportion.", "The states at the Fermi level are averaged over about 0.1 eV.", "A label such as Pd1 counts that element's sites, in the structure's order.", "Our list of phases has no other structure of this formula, so none was compared.", "r²SCAN can choose the wrong magnetic order in a metal."], "caution": "Some of these results are doubtful; see the notes after them.", "structure": {"cell": {"a": 3.854, "b": 13.307, "c": 7.688}, "sites": [["Gd", "2a", 0, 0, 0], ["Y", "4d", 0, 0.204, 0.386], ["Pd", "2a", 0, 0, 0.5923], ["Pd", "4e", 0.5, 0.1665, 0.0907], ["In", "2b", 0.5, 0, 0.335], ["In", "4e", 0.5, 0.1298, 0.7186]], "relaxed_in": "r²SCAN", "before_relaxation": {"source": "a calculated one from the Open Quantum Materials Database", "space_group": "Amm2", "cell": {"a": 3.871, "b": 13.346, "c": 7.714}, "sites": [["Gd", "2a", 0, 0, 0], ["Y", "4d", 0, 0.204, 0.3864], ["Pd", "2a", 0, 0, 0.5923], ["Pd", "4e", 0.5, 0.166, 0.0903], ["In", "2b", 0.5, 0, 0.3346], ["In", "4e", 0.5, 0.1301, 0.7191]]}}, "values": {"formation_energy_eV_per_atom": -0.888, "energy_above_hull_meV_per_atom": 0, "cohesive_energy_eV_per_atom": 4.42, "band_gap_eV": 0.0, "states_at_fermi_level_per_eV_per_atom": 0.67, "unenhanced_sommerfeld_coefficient_mJ_per_K2_per_mol_of_atoms": 1.57, "density_g_per_cm3": 8.41, "volume_Å3_per_atom": 21.9, "magnetic_order": "ferromagnetic", "kind_of_order_is_decided_in_this_method": false, "net_moment_μB_per_formula_unit": 7.59, "dimensions_of_bonding": 3, "is_polar": true, "nearest_neighbours_Å": {"Pd–In": 2.76, "Gd–Pd": 3.02, "Y–Pd": 3.02}, "neighbours": {"Gd": "5 Pd (4 at 3.02 and 1 at 3.13 Å) and 6 In (2 at 3.22 and 4 at 3.37 Å)", "Y": "5 Pd (2 at 3.02, 2 at 3.03 and 1 at 3.14 Å) and 6 In (2 at 3.20 and 4 at 3.35 Å)", "Pd1": "6 In at 2.76 Å, 1 Gd at 3.13 Å and 2 Y at 3.14 Å", "Pd2": "3 In (1 at 2.88, 1 at 2.90 and 1 at 2.91 Å), 2 Gd at 3.02 Å and 4 Y (2 at 3.02 and 2 at 3.03 Å)", "In1": "4 Pd (2 at 2.76 and 2 at 2.91 Å), 2 Gd at 3.22 Å, 4 Y at 3.35 Å and 2 In at 3.42 Å", "In2": "4 Pd (2 at 2.76, 1 at 2.88 and 1 at 2.90 Å), 4 Y (2 at 3.20 and 2 at 3.35 Å), 2 Gd at 3.37 Å and 2 In at 3.42 and 3.45 Å"}, "shortest_distances_of_other_pairs_Å": {"Gd–Gd": 3.85, "Y–Y": 3.85, "Pd–Pd": 3.85}, "lowest_mixture_of_other_formulas": [{"formula": "YPdIn", "space_group": "P-62m", "share_of_atoms": 0.667, "formation_energy_eV_per_atom": -0.903, "structure_is_from": "the Materials Project"}, {"formula": "GdPdIn", "space_group": "P-62m", "share_of_atoms": 0.333, "formation_energy_eV_per_atom": -0.86, "structure_is_from": "the Materials Project"}], "energy_above_that_mixture_meV_per_atom": 0}, "notes_on_the_results": {"notes": ["The formation energy is relative to ferromagnetic hcp Gd, hcp Y (ferromagnetic in r²SCAN, unlike the real metal; the moments lower that metal by about 40 meV per Y atom), fcc Pd (ferromagnetic in r²SCAN, unlike the real metal; the moments lower that metal by about 10 meV per Pd atom) and tetragonal In.", "The magnetic order is undecided, since the lowest states are too close to rank with confidence."]}, "run_times": {"relaxation_and_ground_state": ["The learned potential PET-OMat, first guess at the structure, which DFT may not use (9 atoms): 11 s on 4 vCPUs (AMD EPYC).", "r²SCAN single point, 5 runs (9 atoms, spin-polarised): from 27 s (54 k-points) to 74 s (288 k-points, light settings) on 4 vCPUs (Intel Xeon), summing to 4.5 min.", "r²SCAN single point, 10 runs (spin-polarised): from 24 s (18 atoms, 96 k-points, light settings) to 2.6 min (18 atoms, 294 k-points) on 16 vCPUs (Intel Xeon), summing to 9.5 min.", "r²SCAN relaxation, 4 runs (spin-polarised): from 24 s (9 atoms, 180 k-points, 4 steps) to 5.6 min (18 atoms, 294 k-points, 5 steps) on 16 vCPUs (Intel Xeon), summing to 8.7 min.", "r²SCAN single point with band energies (9 atoms, 588 k-points, bands at 205 k-points, spin-polarised): 57 s on 16 vCPUs (Intel Xeon).", "Together these used 5.4 vCPU-hours."]}}